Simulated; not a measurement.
{"formula": "NaScF4", "space_group": "P3_1", "property": "elastic stiffness", "method": {"name": "r²SCAN, from the stresses under strains of about 1% with the atoms relaxed, at 0 K", "program": "dft", "known_error": "In our tests of r²SCAN on semiconductors and insulators without moments, the bulk modulus was typically 6% from the measured one (167 crystals), and the shear modulus 4%, mostly too high (57)."}, "notes": ["The constants are the independent ones, in Voigt's notation, with x along a and y in the plane of a and b.", "The first three moduli are a polycrystal's, as Hill's means of Reuss's and Voigt's bounds, and they give the sound speeds and the Debye temperature. The hydrostatic bulk modulus is a single crystal's, in the limit of zero pressure. The minimum conductivity is Cahill's estimate of what vibrations alone would carry in the same solid fully disordered, at high temperature, and isn't the crystal's.", "An elastically stable crystal can still have unstable vibrations.", "The remaining notes are on the crystal's structure and ground state.", "The gap of a halide in r²SCAN is typically 25 to 35% too narrow, by our tests."], "values": {"bulk_modulus_GPa": 65.8, "shear_modulus_GPa": 34.5, "young_modulus_GPa": 88.2, "poisson_ratio": 0.28, "elastically_stable": true, "elastic_constants_GPa": {"C11": 114, "C12": 45.4, "C13": 41.3, "C33": 107, "C44": 34.5, "C14": 2.0, "C15": -0.6}, "density_g_per_cm3": 3.21, "hydrostatic_bulk_modulus_GPa": 65.7, "bulk_modulus_bounds_GPa": [65.7, 65.8], "shear_modulus_bounds_GPa": [34.5, 34.6], "universal_anisotropy_index": 0.02, "bulk_over_shear_modulus": 1.9, "young_moduli_along_x_y_z_GPa": [89.6, 89.6, 86.0], "linear_compressibilities_along_x_y_z_per_TPa": [4.8, 4.8, 5.62], "longitudinal_sound_speed_km_per_s": 5.9, "transverse_sound_speed_km_per_s": 3.28, "mean_sound_speed_km_per_s": 3.65, "debye_temperature_K": 470, "minimum_lattice_thermal_conductivity_W_per_m_K": 1.3}, "structure": {"cell": {"a": 7.469, "c": 9.236}, "sites": [["Na", "3a", 0.0077, 0.1711, 0], ["Na", "3a", 0.1621, 0.499, 0.6997], ["Sc", "3a", 0.0339, 0.6934, 0.0247], ["Sc", "3a", 0.5002, 0.1514, 0.0307], ["F", "3a", 0.018, 0.241, 0.2468], ["F", "3a", 0.1451, 0.462, 0.4539], ["F", "3a", 0.1659, 0.5308, 0.9488], ["F", "3a", 0.1761, 0.0394, 0.4133], ["F", "3a", 0.3423, 0.2554, 0.1505], ["F", "3a", 0.3757, 0.3668, 0.5901], ["F", "3a", 0.498, 0.3708, 0.8939], ["F", "3a", 0.6017, 0.3947, 0.374]], "relaxed_in": "r²SCAN", "starting_structure": "a calculated one from the Materials Cloud three-dimensional crystals database, as copied in the data set Massive Atomic Diversity"}, "ground_state": {"method": "r²SCAN", "program": "dft", "energy_above_hull_meV_per_atom": 6, "magnetic_order": "none"}, "notes_on_the_results": {"notes": ["The remaining notes are on the crystal's structure and ground state.", "The crystal lies 6 meV per atom above another structure of this formula, in space group P3_1 too but with its atoms arranged differently."]}, "run_times": {"this_property": ["r²SCAN relaxation in a fixed cell for the elastic constants, 5 runs (36 atoms, 4×4×4 k-mesh): from 24 s (2 steps) to 86 s (5 steps) on 16 vCPUs (AMD EPYC), summing to 5.7 min."]}}